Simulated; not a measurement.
{"formula": "Fe4Al13", "space_group": "C2/m", "property": "electric field gradients and quadrupole couplings", "method": {"name": "r²SCAN", "program": "dft", "known_error": "In our tests on 74 crystals, none a known magnet or with a U, 83 quadrupole couplings lay typically 10% from the measured ones, but small ones can be far off, and in four salts with nearly degenerate d orbitals Fe's Mössbauer splittings were mostly 1.6 to 3 times too large."}, "notes": ["The gradients are for atoms at rest. Vzz is the tensor's principal value of largest size. A coupling is the size of eQVzz/h, for the isotope's tabulated quadrupole moment Q (Stone, IAEA, INDC(NDS)-0833, 2021). A site's number counts its element's sites in the structure's order.", "The gradients are those of the magnetic state, whose order, uneven filling of the orbitals or slight distortion can give a site a gradient or an asymmetry that the structure's symmetry forbids. Where it makes a site's atoms differ, the largest is given. An NQR line leaves out the hyperfine field of that order, which would split it.", "The remaining notes are on the crystal's structure and ground state.", "A crystal with this formula and space group has been made, but this one began from another, predicted structure, and needn't have the same arrangement of atoms.", "r²SCAN puts the magnetic metals Cr, Fe and Co too low in energy beside many of their compounds, so one that has been made can seem unstable, most of all where that element is among its competing phases.", "r²SCAN can give a metal moments that are too large, or that the real one lacks, and can choose the wrong order."], "caution": "Some of these results are doubtful; see the notes after them.", "values": {"sites": {"Fe1": {"Vzz_1e21_V_per_m2": -3.28, "asymmetry": 0.62}, "Fe2": {"Vzz_1e21_V_per_m2": 1.66, "asymmetry": 0.13}, "Al1": {"Vzz_1e21_V_per_m2": 3.24, "asymmetry": 0.32, "Vzz_axis": "at 51° to its shortest bond (to Al)", "isotope": "27Al", "quadrupole_coupling_size_MHz": 11.5, "highest_NQR_line_MHz": 3.38}, "Al2": {"Vzz_1e21_V_per_m2": 4.97, "asymmetry": 0.36, "Vzz_axis": "at 88° to its shortest bond (to Fe)", "isotope": "27Al", "quadrupole_coupling_size_MHz": 17.6, "highest_NQR_line_MHz": 5.17}, "Al3": {"Vzz_1e21_V_per_m2": 2.11, "asymmetry": 0.95, "Vzz_axis": "at 88° to its shortest bond (to Fe)", "isotope": "27Al", "quadrupole_coupling_size_MHz": 7.5, "highest_NQR_line_MHz": 2.0}, "Al4": {"Vzz_1e21_V_per_m2": 3.46, "asymmetry": 0.79, "Vzz_axis": "at 87° to its shortest bond (to Fe)", "isotope": "27Al", "quadrupole_coupling_size_MHz": 12.3, "highest_NQR_line_MHz": 3.36}, "Al5": {"Vzz_1e21_V_per_m2": 3.44, "asymmetry": 0.01, "Vzz_axis": "at 66° to its shortest bond (to Al)", "isotope": "27Al", "quadrupole_coupling_size_MHz": 12.2, "highest_NQR_line_MHz": 3.65}, "Al6": {"Vzz_1e21_V_per_m2": -3.01, "asymmetry": 0.72, "Vzz_axis": "towards a neighbouring Fe", "isotope": "27Al", "quadrupole_coupling_size_MHz": 10.7, "highest_NQR_line_MHz": 2.96}, "Al7": {"Vzz_1e21_V_per_m2": -0.82, "asymmetry": 0.16, "Vzz_axis": "towards a neighbouring Fe", "isotope": "27Al", "quadrupole_coupling_size_MHz": 2.92, "highest_NQR_line_MHz": 0.873}}}, "structure": {"cell": {"a": 17.154, "b": 4.064, "c": 7.688, "beta": 116.82}, "sites": [["Fe", "4i", 0.204, 0, 0.7102], ["Fe", "4i", 0.491, 0, 0.1937], ["Al", "2a", 0, 0, 0], ["Al", "4i", 0.0878, 0, 0.7972], ["Al", "4i", 0.0926, 0, 0.3707], ["Al", "4i", 0.2494, 0, 0.3863], ["Al", "4i", 0.2941, 0, 0.0836], ["Al", "4i", 0.3692, 0, 0.8429], ["Al", "4i", 0.4155, 0, 0.4328]], "relaxed_in": "r²SCAN", "starting_structure": "a guess, made by putting other elements into another crystal's structure, and relaxing or resizing it with learned potentials"}, "ground_state": {"method": "r²SCAN", "program": "dft", "energy_above_hull_meV_per_atom": 27, "magnetic_order": "antiferromagnetic"}, "notes_on_the_results": {"notes": ["By Löwdin's projections, Al2's p orbital along the axis of Vzz holds 0.56 electrons, and the two across it 0.79 each on average; Al4's p orbital along the axis of Vzz holds 0.61 electrons, and the two across it 0.77 each on average; Al5's p orbital along the axis of Vzz holds 0.65 electrons, and the two across it 0.80 each on average. These counts move charge from anions to cations, so they compare only between sites with like neighbours, and to about 0.03 electron. In our tests such counts followed large changes of a gradient, but not always those of about 10%.", "At Fe1 and Fe2, a coarser mesh of k-points may change the gradient by up to a quarter, or by 0.04 × 10²¹ V/m² where it is small.", "Where the asymmetry is near 1, Vzz's sign and axis say little.", "The remaining notes are on the crystal's structure and ground state.", "The crystal lies 27 meV per atom above another structure of this formula, one from the Materials Project in space group C2/m too but with its atoms arranged differently."]}, "run_times": {"this_property": ["r²SCAN single point with electric field gradients, 2 runs (34 atoms, spin-polarised): 1.7 min (5×5×5 k-mesh) and 2.7 min (240 k-points) on 16 vCPUs (AMD EPYC).", "r²SCAN single point (34 atoms, 6×6×6 k-mesh, spin-polarised): 2.9 min on 16 vCPUs (AMD EPYC).", "Together these used 2.0 vCPU-hours."]}}